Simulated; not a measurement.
{"formula": "ScAsS3", "space_group": "Pnma", "property": "lattice thermal conductivity", "of": {"temperature_K": 600}, "method": {"name": "the phonons' Boltzmann equation with three-phonon, four-phonon and isotope scattering, and wave-like tunnelling between branches, on forces from r²SCAN+rVV10", "program": "The DFT code, phono3py 4.13 and FourPhonon 1.3, with our own scripts for the force constants", "known_error": "In our test of r²SCAN+rVV10 near 300 K on 14 crystals of layers or chains, and none of molecules, it was typically a factor of 1.4 from the measured value, and mostly too high."}, "notes": ["The crystal is taken as perfectly ordered, and any mixing of its elements on one kind of site, as in a solid solution, would usually lower the conductivity, and greatly if their masses differ widely.", "The conductivity is a mean over directions, for the perfect lattice as it is at 0 K, whether or not that survives to this temperature.", "The force constants were fitted to the forces in 70 randomly displaced supercells, with Born charges found by perturbation theory with r²SCAN.", "The strongest bonds set the cubic forces' share, which says little of a loosely held atom.", "The carriers' medians are weighted by the heat that each mode carries, and that of the free path needn't be the product of the other two. These medians follow whichever modes still carry the heat, so more scattering can raise them.", "Branches are counted from the lowest at each wavevector.", "The phonons' mesh has 375 wavevectors, and a listed mode's share of the heat is that of all its equivalent wavevectors together. The modes nearest Γ also stand for the longer waves that the mesh misses, so their shares, and those of the lowest frequencies, depend on the mesh.", "Tunnelling between branches is in the conductivity, and is left out of the shares of the heat and of the medians.", "The grains' walls are taken to scatter every phonon.", "An element's sites are numbered in the order in which the structure lists them.", "Wavevectors q are in the reciprocal axes of the conventional cell."], "caution": "Some of these results are doubtful; see the notes after them.", "values": {"conductivity_W_per_m_K": 1.9, "conductivity_by_axis_W_per_m_K": {"a": null, "b": 4.1, "c": null}, "isotopically_pure_conductivity_W_per_m_K": 1.9, "conductivity_in_100_nm_grains_W_per_m_K": 1.6, "frequency_below_which_heat_is_carried_in_100_nm_grains_cm-1": {"50%": 77, "90%": 165}, "percent_of_heat_by_the_lowest_three_branches_in_100_nm_grains": 32, "lattice_thermal_diffusivity_mm2_per_s": 1.0, "isochoric_heat_capacity_MJ_per_m3_K": 1.82, "heat_carriers": {"median_free_path_nm": 7.0, "median_speed_km_per_s": 2.2, "median_lifetime_ps": 3.1, "percent_of_heat_capacity_that_carries_half_the_heat": 2.7}, "frequency_below_which_heat_is_carried_cm-1": {"50%": 64, "90%": 157}, "percent_of_heat_by_frequency_cm-1": {"0 to 25": 16, "25 to 50": 27, "50 to 75": 12, "75 to 100": 15, "100 to 125": 14, "125 to 150": 5, "150 to 175": 5, "175 to 200": 1, "200 to 225": 1, "over 225": 4}, "percent_of_heat_by_branch": {"1": 15, "2": 14, "3": 10, "4": 4, "5": 9, "6": 4, "7 to 60": 43}, "modes_that_carry_the_most_heat": [{"branch": 3, "at": "q = (0, 1/15, 0)", "equivalent_wavevectors": 2, "frequency_cm-1": 35, "speed_km_per_s": 5.5, "lifetime_ps": 16, "percent_of_heat": 2.8}, {"branch": 5, "at": "q = (1/5, 1/15, 1/5)", "equivalent_wavevectors": 8, "frequency_cm-1": 49, "speed_km_per_s": 4.4, "lifetime_ps": 5.8, "percent_of_heat": 2.1}, {"branch": 2, "at": "q = (0, 0, 1/5)", "equivalent_wavevectors": 2, "frequency_cm-1": 12, "speed_km_per_s": 2.3, "lifetime_ps": 80, "percent_of_heat": 2.0}, {"branch": 1, "at": "q = (0, 1/15, 0)", "equivalent_wavevectors": 2, "frequency_cm-1": 14, "speed_km_per_s": 2.4, "lifetime_ps": 49, "percent_of_heat": 1.7}, {"branch": 5, "at": "q = (1/5, 1/15, 0)", "equivalent_wavevectors": 4, "frequency_cm-1": 48, "speed_km_per_s": 4.7, "lifetime_ps": 6.6, "percent_of_heat": 1.6}, {"branch": 2, "at": "q = (1/5, 0, 1/5)", "equivalent_wavevectors": 4, "frequency_cm-1": 26, "speed_km_per_s": 3.0, "lifetime_ps": 16, "percent_of_heat": 1.6}, {"branch": 2, "at": "q = (0, 1/15, 1/5)", "equivalent_wavevectors": 4, "frequency_cm-1": 23, "speed_km_per_s": 3.0, "lifetime_ps": 16, "percent_of_heat": 1.4}, {"branch": 3, "at": "q = (1/5, 0, 0)", "equivalent_wavevectors": 2, "frequency_cm-1": 27, "speed_km_per_s": 3.5, "lifetime_ps": 15, "percent_of_heat": 1.3}], "heat_capacity_weighted_anharmonic_linewidth_percent_of_frequency": 4.0, "cubic_forces_at_classical_thermal_displacements_percent_of_harmonic": 26, "four_phonon_percent_of_heat_carrying_phonons_scattering": 12, "tunnelling_percent_of_conductivity": 13}, "structure": {"cell": {"a": 9.532, "b": 3.614, "c": 12.889}, "sites": [["Sc", "4c", 0.1503, 0.25, 0.0364], ["As", "4c", 0.0607, 0.25, 0.639], ["S", "4c", 0.1624, 0.25, 0.478], ["S", "4c", 0.304, 0.25, 0.2062], ["S", "4c", 0.4926, 0.25, 0.6183]], "relaxed_in": "r²SCAN+rVV10", "starting_structure": "a calculated one from the Alexandria database"}, "ground_state": {"method": "r²SCAN+rVV10", "program": "dft", "energy_above_hull_meV_per_atom": 48, "magnetic_order": "none"}, "notes_on_the_results": {"notes": ["The lowest value by direction isn't settled, since much of it is tunnelling between modes, which this method overestimates across weakly bound layers or chains. So only the highest counts as a value. The middle principal value, 0.96, may be too high, since 25% of it is tunnelling between modes, which this method overestimates across weakly bound chains or molecules.", "The conductivity would be 15% higher without four-phonon scattering, and 7% lower in the relaxation-time approximation.", "Our own correction for the longest sound waves, which phono3py's mesh samples poorly, gives 9% of the conductivity.", "Tunnelling isn't calculated again for the mean values without four-phonon scattering, with one isotope of each element and in grains, but is held at 0.25 W/(m K).", "By the fitted force constants, the lowest optical mode at Γ is 35 cm⁻¹, moving the atoms mostly along a, with 42% of its kinetic energy on S (21% on S2 and 13% on S3), 40% on As and 18% on Sc; and the lowest mode of the waves that double the cell, at q = (0, 0, 1/2), is 25 cm⁻¹, moving the atoms mostly along a, with 43% of its kinetic energy on S (18% on S2 and 13% on S3), 37% on As and 19% on Sc. Under 40 cm⁻¹ the fit can be off by tens of cm⁻¹, and can hide a weak instability.", "A separate calculation of its harmonic spectrum, by frozen waves, found no imaginary mode at its own wavevectors.", "The remaining notes are on the crystal's structure and ground state.", "At its size, the gap in r²SCAN+rVV10 is typically 20 to 40% too narrow, by our tests, and can be under half the real one."]}, "run_times": {"this_property": ["Drawing of randomly displaced supercells: 1 s on 4 vCPUs (AMD EPYC).", "r²SCAN+rVV10 single point, 74 runs: from 15 s (60 atoms, 2×2×2 k-mesh) to 74 s (100 atoms, 2×2×2 k-mesh) on 16 vCPUs, summing to 34 min.", "r²SCAN DFPT permittivity and Born charges with their ground state (20 atoms, 60 k-points, further k-points of its own for the field's response): 1.7 min on 16 vCPUs (AMD EPYC).", "phono3py and FourPhonon, phonon Boltzmann transport with three-phonon scattering and randomly sampled four-phonon processes, after a fit of force constants to given forces (20 atoms, 375 three-phonon q-points): 3.4 min on 16 vCPUs (Intel Xeon).", "Together these used 10 vCPU-hours."]}}